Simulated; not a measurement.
{"formula": "MnSb2O6Te", "space_group": "C2/c", "property": "magnetic ordering temperature, exchange couplings and magnons", "method": {"name": "r²SCAN+U (U = 1.7 eV on Mn) fit to collinear orders' energies, with a classical Monte Carlo", "program": "The DFT code and UppASD 6.0.2", "known_error": "On oxides and fluorides with a U it was mostly too low, and came within a quarter of the measured ordering temperature for 7 of 9 in our first test but only 1 of 11 in a second, where it gave 0.1 to 2 times the measured one, and it was far too high for a ferromagnetic iodide."}, "notes": ["These values belong to the calculated collinear order, which may well not be the real one, and another order would have others.", "The couplings are from the energies of collinear orders, with the relaxed crystal held. 14 runs were made, in cells of up to 40 atoms. The k-meshes have 16 to 32 points.", "The model leaves out anisotropy, which can hold a collinear order against a small gain.", "The Curie–Weiss temperature is much rougher than an ordering temperature, and can have the wrong sign where couplings compete.", "A coupling's neighbours are the number of such pairs that an atom of its first site has, on average.", "With the same couplings, quantum spins S would have mean-field and Curie–Weiss temperatures (S + 1)/S times as large as these classical ones.", "With a U the couplings and magnons may still be too strong. Classical spins order too low, which can hide that in the temperature.", "The values leave out spin–orbit coupling.", "The remaining notes are on the crystal's structure and ground state.", "In our tests on oxides, the gap in r²SCAN with a U missed measured ones by 0.5 eV on average, and was about as often too wide as too narrow.", "r²SCAN+U can choose the wrong magnetic order, or give one to a crystal that really has none."], "caution": "Some of these results are doubtful; see the notes after them.", "values": {"neel_temperature_K": null, "mean_field_temperature_K": null, "curie_weiss_temperature_K": -14, "model_keeps_the_order": false, "magnon_bandwidth_meV": null, "mean_spins_with_what_they_induce_μB": {"Mn": 5.0}, "chief_couplings": [{"pair": "Mn–Mn", "distance_Å": 5.49, "neighbours": 2, "spins": "opposed", "J_meV": -0.63}, {"pair": "Mn–Mn", "distance_Å": 5.49, "neighbours": 2, "spins": "opposed", "J_meV": -0.35}, {"pair": "Mn–Mn", "distance_Å": 5.92, "neighbours": 2, "spins": "parallel", "J_meV": -0.34}, {"pair": "Mn–Mn", "distance_Å": 6.31, "neighbours": 4, "spins": "parallel", "J_meV": -0.07}, {"pair": "Mn–Mn", "distance_Å": 6.5, "neighbours": 2, "spins": "opposed", "J_meV": -0.08}, {"pair": "Mn–Mn", "distance_Å": 7.91, "neighbours": 2, "spins": "opposed", "J_meV": -0.26}]}, "structure": {"cell": {"a": 9.243, "b": 5.922, "c": 11.147, "beta": 101.34}, "sites": [["Mn", "4c", 0.25, 0.25, 0], ["Sb", "8f", 0.12, 0.2226, 0.5814], ["O", "8f", 0.0576, 0.1506, 0.0741], ["O", "8f", 0.1555, 0.0098, 0.8052], ["O", "8f", 0.1937, 0.4263, 0.4448], ["Te", "4e", 0, 0.1949, 0.25]], "relaxed_in": "r²SCAN+U (U = 1.7 eV on Mn)", "starting_structure": "a calculated one from the Open Quantum Materials Database"}, "ground_state": {"method": "r²SCAN+U", "program": "dft", "energy_above_hull_meV_per_atom": 194, "magnetic_order": "antiferromagnetic"}, "notes_on_the_results": {"notes": ["They are fitted to E = −Σ J e·e over pairs of unit vectors, so a positive J favours parallel spins. There are 6 couplings, out to 7.9 Å, which take in those of longer bonds. The fit misses the energies by 0.01 meV per spin, where those energies span 2.6 meV per spin.", "All of one atom's couplings add up to: Mn +1.69 meV. In such a sum each counts as positive where it favours this order. In the model, parallel spins lie 2.6 meV per spin above this order, with the structure held.", "Cooled in UppASD, the model ends in a spiral or canted state, 0.10 meV per spin below this order. That gain is 10.1% of the cooled state's energy. In that state the Mn–Mn pairs at 5.49 Å that are opposed in this order have a mean cosine of −0.62, and the Mn–Mn pairs at 5.92 Å that are parallel in this order have a mean cosine of −0.22.", "In a classical Monte Carlo (UppASD) the cooled state orders at 3.8 K, against 7.2 K in mean field. Since that state isn't the collinear order that was calculated, neither of its temperatures is given as a value.", "The remaining notes are on the crystal's structure and ground state.", "The crystal's relaxation moved far from the starting structure."]}, "run_times": {"this_property": ["r²SCAN+U single point, 13 runs (spin-polarised): from 9 s (20 atoms, 32 k-points) to 27 s (40 atoms, 16 k-points) on 16 vCPUs (AMD EPYC), summing to 3.5 min.", "r²SCAN+U single point (20 atoms, 32 k-points, spin-polarised): 23 s on 4 vCPUs (AMD EPYC).", "UppASD, classical Heisenberg Monte Carlo temperature scan with the model's ground state (4 spins and 28 couplings per cell, supercells of some thousands of spins): 42 s on 16 vCPUs (AMD EPYC).", "Together these used 70 vCPU-minutes."]}}